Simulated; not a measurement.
{"formula": "Sm2Co3Ge5", "space_group": "Ibam", "property": "relaxed structure and formation energy", "method": {"name": "r²SCAN", "program": "our DFT code", "known_error": "On magnetic metals in our tests, it missed measured formation enthalpies by 0.08 eV per atom and volumes by 2% on average. Its competing phases and elements may have used any of our builds. Put on one zero, their energies agreed within 0.13 meV per atom in nine of ten, but about one magnetic run in fifty ended in another state."}, "notes": ["A learned potential took the relaxation's first steps, and DFT finished it. No distortion of lower symmetry was looked for, except any that an order of spins or orbitals brings, so the crystal may be unstable against one.", "The hull is built from a list of measured and predicted phases of these elements, in the same method. Most of those were relaxed by a learned potential and then loosely by DFT, which in a few left the potential's cell as it was.", "The states at the Fermi level are averaged over about 0.1 eV.", "A label such as Co1 counts that element's sites, in the structure's order.", "Sm is calculated as trivalent, with its 4f electrons held in the core, so their moment and levels are left out. Its PAW file is pslibrary's, regenerated with an added f projector that was set by agreement with VASP.", "Holding 4f in the core leaves false steps in formation energy from one lanthanide to the next. The energy above the hull mostly cancels these steps. r²SCAN puts the magnetic metals Cr, Fe and Co too low in energy beside many of their compounds, so one that has been made can seem unstable, most of all where that element is among its competing phases. In our tests, the formation energies of CoSb, Co₂P, Zr₂Co, HfCo₂, FeGe, FeSi and Cr₃Si lay about 0.1 to 0.2 eV per atom above measured ones, but those of Pt's alloys with Cr or Fe (CrPt₃, FePt, FePt₃ and Fe₃Pt) lay about as far below. A frozen 4f shell overstates the lanthanides' contraction.", "r²SCAN can give a metal moments that are too large, or that the real one lacks, and can choose the wrong order."], "caution": "Some of these results are doubtful; see the notes after them.", "structure": {"cell": {"a": 9.666, "b": 11.714, "c": 5.836}, "sites": [["Sm", "8j", 0.2366, 0.3658, 0], ["Co", "4a", 0, 0, 0.25], ["Co", "8j", 0.1066, 0.6375, 0], ["Ge", "4b", 0.5, 0, 0.25], ["Ge", "8g", 0, 0.2321, 0.25], ["Ge", "8j", 0.1599, 0.097, 0]], "relaxed_in": "r²SCAN", "before_relaxation": {"source": "a calculated one from the Materials Project", "space_group": "C2/c", "cell": {"a": 11.221, "b": 11.837, "c": 5.812, "beta": 120.08}, "sites": [["Sm", "8f", 0.2334, 0.1377, 0.2338], ["Co", "4e", 0, 0.5023, 0.25], ["Co", "8f", 0.1005, 0.1395, 0.6146], ["Ge", "4e", 0, 0.0058, 0.25], ["Ge", "4e", 0, 0.2718, 0.25], ["Ge", "4e", 0, 0.7194, 0.25], ["Ge", "8f", 0.1658, 0.4063, 0.168]]}}, "values": {"formation_energy_eV_per_atom": -0.545, "energy_above_hull_meV_per_atom": 0, "band_gap_eV": 0.0, "states_at_fermi_level_per_eV_per_atom": 0.49, "unenhanced_sommerfeld_coefficient_mJ_per_K2_per_mol_of_atoms": 1.16, "density_g_per_cm3": 8.45, "volume_Å3_per_atom": 16.52, "magnetic_order_without_4f_moments": "ferromagnetic", "kind_of_order_is_decided_in_this_method": false, "net_moment_without_4f_moments_μB_per_formula_unit": 0.92, "dimensions_of_bonding": 3, "is_polar": false, "nearest_neighbours_Å": {"Co–Ge": 2.31, "Sm–Ge": 2.89}, "neighbours": {"Sm": "10 Ge at 2.89 to 3.23 Å and 7 Co at 3.07 to 3.42 Å", "Co1": "6 Ge (4 at 2.41 and 2 at 2.72 Å), 2 Co at 2.92 Å and 4 Sm at 3.33 Å", "Co2": "5 Ge (1 at 2.31, 2 at 2.35 and 2 at 2.41 Å) and 4 Sm (1 at 3.07, 2 at 3.18 and 1 at 3.32 Å)", "Ge1": "4 Co at 2.41 Å, 4 Ge (2 at 2.92 and 2 at 3.14 Å) and 4 Sm at 3.14 Å", "Ge2": "3 Co (2 at 2.35 and 1 at 2.72 Å, the nearest two 99° apart), 4 Ge (2 at 2.65 and 2 at 2.92 Å) and 4 Sm (2 at 3.13 and 2 at 3.15 Å) [1 more Ge at 3.14 Å]", "Ge3": "3 Co (1 at 2.31 and 2 at 2.41 Å), 2 Ge at 2.65 Å and 4 Sm (1 at 2.89, 2 at 3.12 and 1 at 3.23 Å)"}, "shortest_distances_of_other_pairs_Å": {"Sm–Sm": 3.99}, "lowest_mixture_of_other_formulas": [{"formula": "SmCoGe3", "space_group": "I4mm", "share_of_atoms": 0.5, "formation_energy_eV_per_atom": -0.518, "structure_is_by_analogy": true}, {"formula": "SmCo2Ge2", "space_group": "I4/mmm", "share_of_atoms": 0.5, "formation_energy_eV_per_atom": -0.563, "structure_is_from": "the Materials Project"}], "energy_above_that_mixture_meV_per_atom": -5}, "notes_on_the_results": {"notes": ["The crystal's relaxation began in space group C2/c with 20 atoms in the primitive cell, and ended within 0.03 Å of the higher symmetry of space group Ibam.", "The formation energy is relative to rhombohedral Sm, ferromagnetic fcc Co (lower in r²SCAN than its usual form) and diamond Ge.", "Another structure of this formula, one from the Materials Project in space group C2/c, lies 1 meV per atom above the crystal, which counts as a tie, and has nearly the same volume.", "The relaxed crystal is itself among the listed phases, one built by analogy with a form of Ce₂Co₃Ge₅.", "The magnetic order is undecided, since the lowest states are too close to rank with confidence."]}, "run_times": {"relaxation_and_ground_state": ["The learned potential PET-OMat, first guess at the structure, which DFT may not use (20 atoms): 10 s on 4 vCPUs (AMD EPYC).", "Our DFT code, r²SCAN single point (20 atoms, 32 k-points, spin-polarised): 37 s on 4 vCPUs (AMD EPYC).", "Our DFT code, r²SCAN single point, 11 runs (light settings): from 13 s (20 atoms, 144 k-points) to 3.1 min (80 atoms, 40 k-points, spin-polarised) on 16 vCPUs (AMD EPYC), summing to 11 min.", "Our DFT code, r²SCAN relaxation, 6 runs: from 60 s (20 atoms, 144 k-points, 9 steps) to 3.8 min (40 atoms, 80 k-points, spin-polarised, 8 steps) on 16 vCPUs (AMD EPYC), summing to 12 min.", "Our DFT code, r²SCAN single point with band energies (20 atoms, 324 k-points, bands at 206 k-points, spin-polarised): 2.0 min on 16 vCPUs (AMD EPYC).", "Together these used 6.7 vCPU-hours."]}}